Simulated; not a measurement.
{"formula": "RbMg4Bi2As", "space_group": "P4/mmm", "property": "electric field gradients and quadrupole couplings", "method": {"name": "r²SCAN+rVV10", "program": "dft", "known_error": "In our tests on 74 crystals, 83 quadrupole couplings of various elements lay typically 10% from the measured ones, and within 25% four times in five, though small ones can be far off."}, "notes": ["The gradients are for atoms at rest. Vzz is the tensor's principal value of largest size. A coupling is the size of eQVzz/h, for the isotope's tabulated quadrupole moment Q (Stone, IAEA, INDC(NDS)-0833, 2021, and for Bi arXiv:2503.19488). The gradients are calculated with harder PAW data than usual, which can change the gradients at elements other than Bi by about a tenth.", "Spin–orbit coupling is left out, which can move the gradients at and beside Bi. In our tests it moved some heavy elements' by next to nothing, and Bi's in Bi₂Se₃ by over half.", "The remaining notes are on the crystal's structure and ground state.", "The ground state's two gaps alone don't show whether spin–orbit coupling has inverted the bands.", "Without spin–orbit coupling, the gap in r²SCAN+rVV10 of a compound of Pb, Bi or Po can be far wider than the real one, as it is in PbTe and Bi₂Te₃.", "With spin–orbit coupling a gap in r²SCAN+rVV10 is usually too narrow, unless the bands are inverted, so it needn't be nearer the real one than the gap without."], "structure": {"cell": {"a": 4.636, "c": 10.965}, "sites": [["Rb", "1a", 0, 0, 0], ["Mg", "4i", 0, 0.5, 0.3476], ["Bi", "2h", 0.5, 0.5, 0.1953], ["As", "1b", 0, 0, 0.5]], "relaxed_in": "r²SCAN+rVV10", "starting_structure": "a calculated one from the Open Quantum Materials Database"}, "values": {"sites": {"Rb": {"Vzz_1e21_V_per_m2": -0.47, "asymmetry": 0.0, "isotope": "87Rb", "quadrupole_coupling_size_MHz": 1.53, "highest_NQR_line_MHz": 0.766}, "Mg": {"Vzz_1e21_V_per_m2": -1.65, "asymmetry": 0.24, "isotope": "25Mg", "quadrupole_coupling_size_MHz": 7.96, "highest_NQR_line_MHz": 2.36}, "Bi": {"Vzz_1e21_V_per_m2": 18.4, "asymmetry": 0.0, "Vzz_axis": "along c", "isotope": "209Bi", "quadrupole_coupling_size_MHz": 188, "highest_NQR_line_MHz": 31.3}, "As": {"Vzz_1e21_V_per_m2": -3.19, "asymmetry": 0.0, "isotope": "75As", "quadrupole_coupling_size_MHz": 24.0, "highest_NQR_line_MHz": 12.0}}}, "ground_state": {"method": "r²SCAN+rVV10", "program": "dft", "energy_above_hull_meV_per_atom": 19, "magnetic_order": "none"}, "notes_on_the_results": {"notes": ["By Löwdin's projections, Bi's p orbital along the axis of Vzz holds 1.54 electrons, and the two across it 1.59 each on average. These counts move charge from anions to cations, so they compare only between sites with like neighbours, and to about 0.03 electron. In our tests an imbalance of under 0.2 electron followed the gradient poorly."]}, "run_times": {"this_property": ["r²SCAN+rVV10 single point with electric field gradients (8 atoms, 192 k-points, 800 eV cutoff): 33 s on 4 vCPUs (Intel Xeon).", "r²SCAN+rVV10 single point (8 atoms, 192 k-points): 18 s on 4 vCPUs (Intel Xeon).", "Together these used 3.4 vCPU-minutes."]}}